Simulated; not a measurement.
{"formula": "C6H6CoN8O4", "space_group": "C2/c", "property": "band gap", "method": {"name": "HSE06, without phonons or spin–orbit coupling", "program": "dft", "known_error": "In our tests on 44 magnetic insulators of 3d metals, HSE06 missed the measured gap, mostly an edge of absorption, by 0.7 eV on average, and was usually too wide."}, "notes": ["The least direct gap is taken within one spin.", "HSE06's band edges were sought on its k-mesh, at points where the ground state's bands lie at or near their edges, and where its own levels pointed to a narrower gap. So a place that symmetry doesn't fix is usually taken from those bands, and is only rough.", "Excitations within a partly filled d shell can absorb light far below this gap.", "Coordinates of k are in the reciprocal axes of the conventional cell.", "The remaining notes are on the crystal's structure and ground state.", "r²SCAN+rVV10 can choose the wrong magnetic order, or give one to a crystal that really has none."], "caution": "The crystal's structure or ground state is in some doubt; see the notes after the results.", "structure": {"cell": {"a": 14.333, "b": 8.017, "c": 9.486, "beta": 118.39}, "sites": [["Co", "4e", 0, 0.0452, 0.25], ["C", "8f", 0.0258, 0.2269, 0.5447], ["C", "8f", 0.0918, 0.3538, 0.6751], ["C", "8f", 0.2158, 0.1232, 0.2551], ["O", "8f", 0.0303, 0.1301, 0.9233], ["O", "8f", 0.0287, 0.2348, 0.415], ["N", "8f", 0.169, 0.4813, 0.0408], ["N", "8f", 0.1644, 0.0444, 0.3195], ["N", "8f", 0.1815, 0.4152, 0.6597], ["N", "8f", 0.2383, 0.0424, 0.9461], ["H", "8f", 0.0407, 0.4596, 0.6647], ["H", "8f", 0.1209, 0.2988, 0.7934], ["H", "8f", 0.1815, 0.1977, 0.1478]], "relaxed_in": "r²SCAN+rVV10", "starting_structure": "a measured one from the Crystallography Open Database"}, "values": {"band_gap_eV": 4.55, "gap_type": "indirect", "valence_top_at": "zone-boundary point k = (0, 0, 0.5)", "conduction_bottom_at": "near k = (0, 0.69, 0)", "least_direct_gap_eV": 4.6, "least_direct_gap_at": "near k = (0.93, 0.25, −0.28)"}, "ground_state": {"method": "r²SCAN+rVV10", "program": "dft", "energy_above_hull_meV_per_atom": 276, "band_gap_eV": 1.64, "magnetic_order": "ferromagnetic", "kind_of_order_is_decided_in_this_method": false}, "notes_on_the_results": {"notes": ["Both edges belong to the minority spin.", "The remaining notes are on the crystal's structure and ground state.", "The magnetic order is undecided, since the lowest states are too close to rank with confidence."]}, "run_times": {"this_property": ["HSE06 single point with band energies (50 atoms, 16 k-points, bands at 5 k-points, spin-polarised): 2.2 min on 16 vCPUs (AMD EPYC)."]}}